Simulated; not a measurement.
{"formula": "RhRuTe4", "space_group": "P2_1/c", "property": "electric field gradients and quadrupole couplings", "method": {"name": "r²SCAN", "program": "dft", "known_error": "In our tests on 74 crystals, 83 quadrupole couplings of various elements lay typically 10% from the measured ones, and within 25% four times in five, though small ones can be far off."}, "notes": ["The gradients are for atoms at rest. Vzz is the tensor's principal value of largest size. A coupling is the size of eQVzz/h, for the isotope's tabulated quadrupole moment Q (Stone, IAEA, INDC(NDS)-0833, 2021). A site's number counts its element's sites in the structure's order.", "Spin–orbit coupling is left out, which can move the gradients at and beside Te. In our tests it moved some heavy elements' by next to nothing, and Bi's in Bi₂Se₃ by over half."], "caution": "Some of these results are doubtful; see the notes after them.", "structure": {"cell": {"a": 6.459, "b": 6.474, "c": 6.472, "beta": 90.07}, "sites": [["Rh", "2a", 0, 0, 0], ["Ru", "2d", 0.5, 0, 0.5], ["Te", "4e", 0.1325, 0.1288, 0.6278], ["Te", "4e", 0.3737, 0.6306, 0.6309]], "relaxed_in": "r²SCAN", "starting_structure": "a calculated one from the Alexandria database"}, "values": {"sites": {"Rh": {"Vzz_1e21_V_per_m2": -3.48, "asymmetry": 0.32}, "Ru": {"Vzz_1e21_V_per_m2": -5.06, "asymmetry": 0.23, "Vzz_axis": "at 54° to its shortest bond (to Te)", "isotope": "101Ru", "quadrupole_coupling_size_MHz": 56.3, "highest_NQR_line_MHz": 16.7}, "Te1": {"Vzz_1e21_V_per_m2": 22.1, "asymmetry": 0.48}, "Te2": {"Vzz_1e21_V_per_m2": 24.8, "asymmetry": 0.35}}}, "ground_state": {"method": "r²SCAN", "program": "dft", "energy_above_hull_meV_per_atom": 33, "magnetic_order": "none"}, "notes_on_the_results": {"notes": ["By Löwdin's projections, Ru's d orbitals hold 7.58 electrons, and dxy + dx²−y² − (dxz + dyz)/2 − dz² is −0.18, with z along the axis of Vzz. These counts move charge from anions to cations, so they compare only between sites with like neighbours, and to about 0.03 electron. A positive imbalance makes Vzz more positive, but uneven p orbitals, which aren't counted, often outweigh it.", "At Rh, Te1 and Te2, a coarser mesh of k-points may change the gradient by up to a quarter, or by 0.04 × 10²¹ V/m² where it is small."]}, "run_times": {"this_property": ["r²SCAN single point with electric field gradients, 2 runs (12 atoms): 15 s (320 k-points) and 25 s (686 k-points) on 16 vCPUs (AMD EPYC).", "r²SCAN single point (12 atoms, 320 k-points): 22 s on 16 vCPUs (AMD EPYC).", "Together these used 17 vCPU-minutes."]}}